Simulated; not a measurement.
{"series": "Ions by the loss of OEt from Zn(OEt)X, in the gas", "what_changes": "the ligand X", "about": "These values are gathered from the members' own records, and the series may have further members that aren't given here. A pair of members is compared in the methods that have both. The methods disagree on it if two put it in opposite orders, each by more than any stated margin, and it's otherwise too close to tell if one is within that margin. Signs are counted likewise. A percentage is null where the mean size is within the margin. Agreement between methods doesn't show that they're right.", "quantities": [{"quantity": "the threshold at 0 K of dissociative attachment, with the electron on what is lost, in eV", "methods_and_checks": ["A threshold is the least energy that an electron has to bring for the parts at rest, with no barrier or resonance calculated, and a negative one means that the step gives out energy. Single points in PySCF, in a triple-zeta basis with diffuse functions (quadruple zeta for CCSD(T)), on ωB97X-D3(BJ) structures, with a shared spin–orbit shift and, unless the value is vertical, zero-point energy. A member may never have been made. Each ion has the lowest form that any start reached. Other isomers weren't searched for, and may lie lower. Thresholds of attachment aren't checked against measurements."], "members": [{"member": "e⁻ + ZnH(OEt) → ZnH + OEt⁻ (X = H)", "ωB97M-V": 2.11, "PBE0-D3(BJ)": 2.01, "r²SCAN-D4": 2.01, "B2GP-PLYP-D3(BJ)": 2.14, "CCSD(T)": 2.28}, {"member": "e⁻ + ZnMe(OEt) → ZnMe + OEt⁻ (X = Me)", "ωB97M-V": 2.12, "PBE0-D3(BJ)": 2.03, "r²SCAN-D4": 2.03, "B2GP-PLYP-D3(BJ)": 2.13, "CCSD(T)": 2.27}, {"member": "e⁻ + ZnEt(OEt) → ZnEt + OEt⁻ (X = Et)", "ωB97M-V": 2.08, "PBE0-D3(BJ)": 1.98, "r²SCAN-D4": 1.97, "B2GP-PLYP-D3(BJ)": 2.07, "CCSD(T)": 2.21}, {"member": "e⁻ + ZnCl(OEt) → ZnCl + OEt⁻ (X = Cl)", "ωB97M-V": 1.91, "PBE0-D3(BJ)": 1.82, "r²SCAN-D4": 1.82, "B2GP-PLYP-D3(BJ)": 1.92, "CCSD(T)": 2.08}, {"member": "e⁻ + Zn(OEt)2 → Zn(OEt) + OEt⁻ (X = OEt, ethoxo)", "ωB97M-V": 1.97, "PBE0-D3(BJ)": 1.87, "r²SCAN-D4": 1.85, "B2GP-PLYP-D3(BJ)": 1.96}], "agreement": {"margin": 0.05, "all methods": {"on_each_member's_sign": {"agree": 5, "disagree": 0}, "on_each_pair's_order": {"agree": 6, "disagree": 0, "too_close_to_tell": 4}}, "PBE0-D3(BJ) against ωB97M-V": {"on_each_member's_sign": {"agree": 5, "disagree": 0}, "on_each_pair's_order": {"agree": 6, "disagree": 0, "too_close_to_tell": 4}, "mean_difference": -0.096, "mean_absolute_difference_as_percent_of_the_mean_size": 4.7, "mean_absolute_difference_in_changes_between_members_as_percent_of_their_mean_size": 5.4}, "r²SCAN-D4 against ωB97M-V": {"on_each_member's_sign": {"agree": 5, "disagree": 0}, "on_each_pair's_order": {"agree": 6, "disagree": 0, "too_close_to_tell": 4}, "mean_difference": -0.102, "mean_absolute_difference_as_percent_of_the_mean_size": 5.0, "mean_absolute_difference_in_changes_between_members_as_percent_of_their_mean_size": 14.3}, "B2GP-PLYP-D3(BJ) against ωB97M-V": {"on_each_member's_sign": {"agree": 5, "disagree": 0}, "on_each_pair's_order": {"agree": 6, "disagree": 0, "too_close_to_tell": 4}, "mean_difference": 0.006, "mean_absolute_difference_as_percent_of_the_mean_size": 0.7, "mean_absolute_difference_in_changes_between_members_as_percent_of_their_mean_size": 17.9}, "CCSD(T) against ωB97M-V": {"on_each_member's_sign": {"agree": 4, "disagree": 0}, "on_each_pair's_order": {"agree": 3, "disagree": 0, "too_close_to_tell": 3}, "mean_difference": 0.155, "mean_absolute_difference_as_percent_of_the_mean_size": 7.5, "mean_absolute_difference_in_changes_between_members_as_percent_of_their_mean_size": 21.2}}}, {"quantity": "the threshold at 0 K of dissociative ionisation, in eV", "methods_and_checks": ["A threshold is the least energy that an electron has to bring for the parts at rest, with no barrier or resonance calculated, and a negative one means that the step gives out energy. Single points in PySCF, in a triple-zeta basis with diffuse functions (quadruple zeta for CCSD(T)), on ωB97X-D3(BJ) structures, with a shared spin–orbit shift and, unless the value is vertical, zero-point energy. A member may never have been made. Each ion has the lowest form that any start reached. Other isomers weren't searched for, and may lie lower. The check that follows covers only the members that are marked as within it. On 16 measured thresholds of dissociative ionisation (of halomethanes, three hydrides and three carbonyls), ωB97M-V is off by a mean of 0.25 eV (2.1%), which passes the limit of 3% that was set beforehand, as do its trends."], "members": [{"member": "e⁻ + ZnH(OEt) → ZnH⁺ + OEt + 2 e⁻ (X = H)", "note": "OEt keeps 1 imaginary mode, of up to 64i cm⁻¹, which pushing the atoms that way didn't remove.", "ωB97M-V": 11.47, "PBE0-D3(BJ)": 11.4, "r²SCAN-D4": 11.62, "B2GP-PLYP-D3(BJ)": 11.62, "CCSD(T)": 11.74}, {"member": "e⁻ + ZnMe(OEt) → ZnMe⁺ + OEt + 2 e⁻ (X = Me)", "note": "OEt keeps 1 imaginary mode, of up to 64i cm⁻¹, which pushing the atoms that way didn't remove.", "ωB97M-V": 10.92, "PBE0-D3(BJ)": 10.8, "r²SCAN-D4": 10.97, "B2GP-PLYP-D3(BJ)": 10.97, "CCSD(T)": 11.16}, {"member": "e⁻ + ZnEt(OEt) → ZnEt⁺ + OEt + 2 e⁻ (X = Et)", "note": "OEt keeps 1 imaginary mode, of up to 64i cm⁻¹, which pushing the atoms that way didn't remove.", "ωB97M-V": 10.6, "PBE0-D3(BJ)": 10.42, "r²SCAN-D4": 10.56, "B2GP-PLYP-D3(BJ)": 10.61, "CCSD(T)": 10.83}, {"member": "e⁻ + ZnCl(OEt) → ZnCl⁺ + OEt + 2 e⁻ (X = Cl)", "note": "OEt keeps 1 imaginary mode, of up to 64i cm⁻¹, which pushing the atoms that way didn't remove.", "ωB97M-V": 12.33, "PBE0-D3(BJ)": 12.25, "r²SCAN-D4": 12.45, "B2GP-PLYP-D3(BJ)": 12.44, "CCSD(T)": 12.61}, {"member": "e⁻ + Zn(OEt)2 → Zn(OEt)⁺ + OEt + 2 e⁻ (X = OEt, ethoxo)", "note": "In ωB97M-V the form found of Zn(OEt)⁺ lies 0.81 eV above Zn and OEt⁺ (rearranged), so it's at best metastable, and a loose complex of those would be lower. OEt keeps 1 imaginary mode, of up to 64i cm⁻¹, which pushing the atoms that way didn't remove.", "ωB97M-V": 11.66, "PBE0-D3(BJ)": 11.49, "r²SCAN-D4": 11.58, "B2GP-PLYP-D3(BJ)": 11.73}], "agreement": {"margin": 0.05, "all methods": {"on_each_member's_sign": {"agree": 5, "disagree": 0}, "on_each_pair's_order": {"agree": 9, "disagree": 0, "too_close_to_tell": 1}}, "PBE0-D3(BJ) against ωB97M-V": {"on_each_member's_sign": {"agree": 5, "disagree": 0}, "on_each_pair's_order": {"agree": 10, "disagree": 0}, "mean_difference": -0.124, "mean_absolute_difference_as_percent_of_the_mean_size": 1.1, "mean_absolute_difference_in_changes_between_members_as_percent_of_their_mean_size": 7.4}, "r²SCAN-D4 against ωB97M-V": {"on_each_member's_sign": {"agree": 5, "disagree": 0}, "on_each_pair's_order": {"agree": 9, "disagree": 0, "too_close_to_tell": 1}, "mean_difference": 0.04, "mean_absolute_difference_as_percent_of_the_mean_size": 0.8, "mean_absolute_difference_in_changes_between_members_as_percent_of_their_mean_size": 14.8}, "B2GP-PLYP-D3(BJ) against ωB97M-V": {"on_each_member's_sign": {"agree": 5, "disagree": 0}, "on_each_pair's_order": {"agree": 10, "disagree": 0}, "mean_difference": 0.078, "mean_absolute_difference_as_percent_of_the_mean_size": 0.7, "mean_absolute_difference_in_changes_between_members_as_percent_of_their_mean_size": 8.1}, "CCSD(T) against ωB97M-V": {"on_each_member's_sign": {"agree": 4, "disagree": 0}, "on_each_pair's_order": {"agree": 6, "disagree": 0}, "mean_difference": 0.255, "mean_absolute_difference_as_percent_of_the_mean_size": 2.3, "mean_absolute_difference_in_changes_between_members_as_percent_of_their_mean_size": 3.1}}}, {"quantity": "the threshold at 0 K of dissociative attachment, with the electron on what remains, in eV", "methods_and_checks": ["A threshold is the least energy that an electron has to bring for the parts at rest, with no barrier or resonance calculated, and a negative one means that the step gives out energy. Single points in PySCF, in a triple-zeta basis with diffuse functions (quadruple zeta for CCSD(T)), on ωB97X-D3(BJ) structures, with a shared spin–orbit shift and, unless the value is vertical, zero-point energy. A member may never have been made. Each ion has the lowest form that any start reached. Other isomers weren't searched for, and may lie lower. Thresholds of attachment aren't checked against measurements."], "members": [{"member": "e⁻ + ZnH(OEt) → ZnH⁻ + OEt (X = H)", "note": "OEt keeps 1 imaginary mode, of up to 64i cm⁻¹, which pushing the atoms that way didn't remove.", "ωB97M-V": 2.83, "PBE0-D3(BJ)": 2.71, "r²SCAN-D4": 2.77, "B2GP-PLYP-D3(BJ)": 3.03, "CCSD(T)": 3.08}, {"member": "e⁻ + ZnMe(OEt) → ZnMe⁻ + OEt (X = Me)", "note": "OEt keeps 1 imaginary mode, of up to 64i cm⁻¹, which pushing the atoms that way didn't remove.", "ωB97M-V": 2.86, "PBE0-D3(BJ)": 2.74, "r²SCAN-D4": 2.8, "B2GP-PLYP-D3(BJ)": 2.97, "CCSD(T)": 3.07}, {"member": "e⁻ + ZnEt(OEt) → ZnEt⁻ + OEt (X = Et)", "note": "OEt keeps 1 imaginary mode, of up to 64i cm⁻¹, which pushing the atoms that way didn't remove.", "ωB97M-V": 2.84, "PBE0-D3(BJ)": 2.74, "r²SCAN-D4": 2.79, "B2GP-PLYP-D3(BJ)": 2.96, "CCSD(T)": 3.05}, {"member": "e⁻ + ZnCl(OEt) → ZnCl⁻ + OEt (X = Cl)", "note": "OEt keeps 1 imaginary mode, of up to 64i cm⁻¹, which pushing the atoms that way didn't remove.", "ωB97M-V": 1.3, "PBE0-D3(BJ)": 1.22, "r²SCAN-D4": 1.27, "B2GP-PLYP-D3(BJ)": 1.42, "CCSD(T)": 1.59}, {"member": "e⁻ + Zn(OEt)2 → Zn(OEt)⁻ + OEt (X = OEt, ethoxo)", "note": "OEt keeps 1 imaginary mode, of up to 64i cm⁻¹, which pushing the atoms that way didn't remove.", "ωB97M-V": 1.8, "PBE0-D3(BJ)": 1.71, "r²SCAN-D4": 1.74, "B2GP-PLYP-D3(BJ)": 1.92}], "agreement": {"margin": 0.05, "all methods": {"on_each_member's_sign": {"agree": 5, "disagree": 0}, "on_each_pair's_order": {"agree": 7, "disagree": 0, "too_close_to_tell": 3}}, "PBE0-D3(BJ) against ωB97M-V": {"on_each_member's_sign": {"agree": 5, "disagree": 0}, "on_each_pair's_order": {"agree": 7, "disagree": 0, "too_close_to_tell": 3}, "mean_difference": -0.102, "mean_absolute_difference_as_percent_of_the_mean_size": 4.4, "mean_absolute_difference_in_changes_between_members_as_percent_of_their_mean_size": 2.6}, "r²SCAN-D4 against ωB97M-V": {"on_each_member's_sign": {"agree": 5, "disagree": 0}, "on_each_pair's_order": {"agree": 7, "disagree": 0, "too_close_to_tell": 3}, "mean_difference": -0.052, "mean_absolute_difference_as_percent_of_the_mean_size": 2.2, "mean_absolute_difference_in_changes_between_members_as_percent_of_their_mean_size": 1.7}, "B2GP-PLYP-D3(BJ) against ωB97M-V": {"on_each_member's_sign": {"agree": 5, "disagree": 0}, "on_each_pair's_order": {"agree": 7, "disagree": 0, "too_close_to_tell": 3}, "mean_difference": 0.134, "mean_absolute_difference_as_percent_of_the_mean_size": 5.8, "mean_absolute_difference_in_changes_between_members_as_percent_of_their_mean_size": 4.3}, "CCSD(T) against ωB97M-V": {"on_each_member's_sign": {"agree": 4, "disagree": 0}, "on_each_pair's_order": {"agree": 3, "disagree": 0, "too_close_to_tell": 3}, "mean_difference": 0.24, "mean_absolute_difference_as_percent_of_the_mean_size": 9.8, "mean_absolute_difference_in_changes_between_members_as_percent_of_their_mean_size": 6.0}}}]}